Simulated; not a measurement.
{"subject": "Diffusion of H as an interstitial along the coincidence interface of B20 CoSi(001) with Ta-terminated WC-type TaN(0001)", "series": ["Interstitials diffusing along the coincidence interface of B20 CoSi(001) with Ta-terminated WC-type TaN(0001), in which the moving element changes", "Diffusion of H as an interstitial along interfaces of CoSi (B20), in which the liner or cap changes"], "method": "Plane-wave PAW r²SCAN, at a cutoff of 510 eV, with no spin–orbit coupling, zero-point energy, tunnelling or entropy. The periodic cell has 307 sites and one defect, 8.8 Å from its images. Its size is fixed, as are the atoms at its second interface, 11.5 Å away through the CoSi and 11.0 Å on the other side. The perfect crystal's cell has 128 sites, and meshes that are about as dense. A learned potential proposed the defect's forms and the hops between them, some of several atoms at once, from 4.5 Å into the CoSi, where heights are negative, to 1.0 Å beyond the interface. The guest wasn't tried on the sites of the TaN or inside that, where it may lie lower. An optimiser of ours then relaxed on r²SCAN's forces the forms that might be lowest, and the forms and saddles of the lowest routes, aiming at 0.03 eV/Å, on 3 k-points and with a Gaussian smearing of 0.25 eV. Those runs had no spin. Hops in which atoms pass from site to site in a ring round the cell, or that take an antisite about half its width from the rest of the defect, were left out. Each relaxed hop was traced from end to end, in steps that move no atom by more than about 0.7 Å, so a short one may have no points but its ends and its top. No frequencies were calculated. Each energy is a single point on 18 k-points, with a search for lower electronic states, extrapolated from a smearing of 0.15 eV. There the program solves a few k-points and interpolates to the rest, and the search's trials take a coarser mesh. The other methods are such single points on r²SCAN's deciding structures, on 18 k-points, scaled to their own volume of CoSi: PBEsol (480 eV, lengths × 1.0007) and RPBE (480 eV, lengths × 1.0174). Lengths, charges and moments are r²SCAN's. A route is a chain of hops that carries H on without end, at least partly along the named direction, and its migration barrier is its highest point over that defect's lowest form. Each migration barrier counts from the lowest state in its own cell, so where the interface binds the mover it can have a higher one than the crystal and still carry more.", "known_errors": "In random cases without a gap, a second search, twice as hard and on another potential, changed the easiest direction's value by 0.03 eV on average (2% of the mean value), and by over 0.1 eV in 4 of 32, and the other direction's by 0.02 eV on average (1% of the mean value), and by over 0.1 eV in 3 of 32. In tests, mostly of metals' grain boundaries, a new search in a cell of about twice the area changed the easiest direction's value by 0.15 eV on average (8% of the mean value), and by over 0.1 eV in 7 of 12, and the other direction's by 0.13 eV on average (6% of the mean value), and by over 0.1 eV in 3 of 11. One ordered boundary or interface at 0 K isn't a real one, which is more disordered and has many routes.", "lab_check": "This sort missed its lab check, of activation energies along wires' interfaces. Differences between liners or caps were off by 0.39 eV, or 128% of their measured size. Real liners and caps are often amorphous, and ours are crystals.", "clean_interface": {"method": "r²SCAN", "surface_cells_of_wire_and_partner": [8, 21], "angle_between_their_shortest_lattice_vectors_deg": 0.0, "wire_strain_percent": 0, "partner_principal_strains_percent": [-0.5, -1.5], "wire_thickness_A": 11.5, "partner_thickness_A": 10.9, "wire_atoms_in_a_full_layer": 32, "wire_atoms_added_at_the_interface": 0, "wires_outer_layers": [{"atoms": 32, "spacing_from_the_partners_first_layer_A": 2.45}], "pairs_across_the_interface": {"Co-N": {"shortest_A": 3.55}, "Co-Ta": {"shortest_A": 2.39, "within_3.55_A": {"pairs_per_nm2": 27.3, "mean_A": 2.94}}, "Si-N": {"shortest_A": 3.57}, "Si-Ta": {"shortest_A": 2.43, "within_3.37_A": {"pairs_per_nm2": 27.3, "mean_A": 2.88}}}, "work_of_separation_J_m2": 4.14, "work_of_parting_one_layer_within_the_wire_J_m2": 3.03, "doubts": ["Some of these results are doubtful; see the notes after them."], "found_by": "learned potentials' searches over translations and the number of the wire's formula units, with the lowest forms relaxed in r²SCAN. The orientation and termination were chosen, and the interface was kept sharp.", "notes_on_the_results": {"doubts": ["It has an electronic state 0.25 eV a cell below the one in which it was relaxed."]}}, "doubts": ["Some of these results are doubtful; see the notes after them."], "in_the_perfect_crystal": [{"defect": "H as an interstitial", "searched": {"PET-MAD": {"starts": 31, "forms": 3, "paths": 49}, "r²SCAN": {"forms": 1, "paths": 1, "further_tops_looked_at": 8}}, "forms": [{"form": "A", "H": {"neighbours_A": {"Co": [1.65, 1.65, 1.65]}, "next_atom_beyond_those_A": 2.07, "Voronoi_volume_A3": 6.2, "Bader_charge_e": -0.28}, "over_the_lowest_form_eV": {"r²SCAN": 0.0}}], "main_hops": [{"hop": 1, "between_forms": ["A", "A"], "atoms_that_move_A": [["H", 2.86]], "H_at_the_top": {"neighbours_A": {"Co": [1.44, 2.0], "Si": [1.65, 1.72]}, "next_atom_beyond_those_A": 2.38, "Voronoi_volume_A3": 6.6, "Bader_charge_e": -0.59}, "top_over_its_two_ends_eV": {"r²SCAN": [0.95, 0.95]}, "top_over_the_lowest_form_eV": {"r²SCAN": 0.95}}], "lowest_route_in_any_direction": {"hops_in_a_repeat": 2, "repeat_A": 4.38, "highest_hop": 1, "migration_barrier_eV": {"r²SCAN": 0.95, "PBEsol": 0.98, "RPBE": 0.86}}}], "at_the_interface": [{"defect": "H as an interstitial", "searched": {"PET-MAD": {"starts": 224, "forms": 63, "paths": 262}, "r²SCAN": {"forms": 15, "paths": 14, "further_tops_looked_at": 6}}, "forms": [{"form": "A", "H": {"height_A": 0.33, "neighbours_A": {"Ta": [1.86, 1.87, 1.89], "Si": [2.22]}, "next_atom_beyond_those_A": 2.62, "Voronoi_volume_A3": 9.5, "Bader_charge_e": -0.61, "moment_muB": -0.0}, "over_the_lowest_form_eV": {"r²SCAN": 0.0}}, {"form": "B", "H": {"height_A": 0.41, "neighbours_A": {"Ta": [1.85, 1.9, 1.91]}, "next_atom_beyond_those_A": 2.34, "Voronoi_volume_A3": 9.8, "Bader_charge_e": -0.6, "moment_muB": -0.0}, "over_the_lowest_form_eV": {"r²SCAN": 0.01}}, {"form": "C", "H": {"height_A": 0.44, "neighbours_A": {"Ta": [1.85, 1.86, 1.91]}, "next_atom_beyond_those_A": 2.34, "Voronoi_volume_A3": 10.1, "Bader_charge_e": -0.62, "moment_muB": 0.0}, "over_the_lowest_form_eV": {"r²SCAN": 0.11}}, {"form": "D", "H": {"height_A": 0.42, "neighbours_A": {"Ta": [1.87, 1.87, 1.87]}, "next_atom_beyond_those_A": 2.22, "Voronoi_volume_A3": 9.5, "Bader_charge_e": -0.62, "moment_muB": -0.0}, "over_the_lowest_form_eV": {"r²SCAN": 0.19}}, {"form": "E", "H": {"height_A": 0.29, "neighbours_A": {"Co": [1.63], "Ta": [1.88, 1.9, 1.9]}, "next_atom_beyond_those_A": 2.38, "Voronoi_volume_A3": 8.7, "Bader_charge_e": -0.62, "moment_muB": 0.0}, "over_the_lowest_form_eV": {"r²SCAN": 0.2}}, {"form": "F", "H": {"height_A": 0.07, "neighbours_A": {"Ta": [1.86, 1.91, 2.02], "Si": [1.97]}, "next_atom_beyond_those_A": 2.4, "Voronoi_volume_A3": 9.3, "Bader_charge_e": -0.53, "moment_muB": 0.0}, "over_the_lowest_form_eV": {"r²SCAN": 0.23}}, {"form": "G", "H": {"height_A": 0.23, "neighbours_A": {"Ta": [1.89, 1.89, 1.95], "Co": [2.07, 2.31], "Si": [2.19]}, "next_atom_beyond_those_A": 2.82, "Voronoi_volume_A3": 8.8, "Bader_charge_e": -0.59, "moment_muB": -0.0}, "over_the_lowest_form_eV": {"r²SCAN": 0.28}}, {"form": "H", "H": {"height_A": 0.09, "neighbours_A": {"Co": [1.59]}, "next_atom_beyond_those_A": 1.95, "Voronoi_volume_A3": 8.5, "Bader_charge_e": -0.49, "moment_muB": -0.0}, "over_the_lowest_form_eV": {"r²SCAN": 0.46}}, {"form": "I", "H": {"height_A": 0.22, "neighbours_A": {"Co": [1.52]}, "next_atom_beyond_those_A": 1.9, "Voronoi_volume_A3": 8.5, "Bader_charge_e": -0.51, "moment_muB": 0.0}, "over_the_lowest_form_eV": {"r²SCAN": 0.55}}], "main_hops": [{"hop": 1, "between_forms": ["G", "I"], "atoms_that_move_A": [["H", 1.59]], "H_at_the_top": {"height_A": 0.07, "neighbours_A": {"Co": [1.52], "Ta": [1.88, 1.88]}, "next_atom_beyond_those_A": 2.38, "Voronoi_volume_A3": 8.4, "Bader_charge_e": -0.46, "moment_muB": -0.0}, "top_over_its_two_ends_eV": {"r²SCAN": [0.4, 0.13]}, "top_over_the_lowest_form_eV": {"r²SCAN": 0.68}}, {"hop": 2, "between_forms": ["E", "F"], "atoms_that_move_A": [["H", 1.78]], "H_at_the_top": {"height_A": -0.1, "neighbours_A": {"Si": [1.84], "Ta": [1.85, 1.86], "Co": [1.85]}, "next_atom_beyond_those_A": 2.28, "Voronoi_volume_A3": 8.6, "Bader_charge_e": -0.54, "moment_muB": 0.0}, "top_over_its_two_ends_eV": {"r²SCAN": [0.48, 0.45]}, "top_over_the_lowest_form_eV": {"r²SCAN": 0.68}}, {"hop": 3, "between_forms": ["G", "D"], "atoms_that_move_A": [["H", 2.83]], "H_at_the_top": {"height_A": 0.17, "neighbours_A": {"Ta": [1.8, 1.82]}, "next_atom_beyond_those_A": 2.13, "Voronoi_volume_A3": 9.1, "Bader_charge_e": -0.56, "moment_muB": 0.0}, "top_over_its_two_ends_eV": {"r²SCAN": [0.41, 0.5]}, "top_over_the_lowest_form_eV": {"r²SCAN": 0.69}}, {"hop": 4, "between_forms": ["H", "D"], "atoms_that_move_A": [["H", 1.81]], "H_at_the_top": {"height_A": -0.08, "neighbours_A": {"Co": [1.76], "Ta": [1.86, 1.92], "Si": [1.86]}, "next_atom_beyond_those_A": 2.71, "Voronoi_volume_A3": 9.2, "Bader_charge_e": -0.57, "moment_muB": 0.0}, "top_over_its_two_ends_eV": {"r²SCAN": [0.27, 0.54]}, "top_over_the_lowest_form_eV": {"r²SCAN": 0.73}}], "lowest_route_along_[100]": {"hops_in_a_repeat": 14, "repeat_A": {"[100]": 4.38, "[010]": 17.53}, "highest_hop": 4, "migration_barrier_eV": {"r²SCAN": 0.73, "PBEsol": 0.67, "RPBE": 0.67}}, "lowest_route_along_[010]": {"hops_in_a_repeat": 14, "repeat_A": {"[100]": 4.38, "[010]": 17.53}, "highest_hop": 4, "migration_barrier_eV": {"r²SCAN": 0.73, "PBEsol": 0.67, "RPBE": 0.67}}}], "result": {"in the perfect crystal": {"migration_barrier_eV": {"r²SCAN": 0.95, "PBEsol": 0.98, "RPBE": 0.86}}, "along [100]": {"migration_barrier_eV": {"r²SCAN": 0.73, "PBEsol": 0.67, "RPBE": 0.67}}, "along [010]": {"migration_barrier_eV": {"r²SCAN": 0.73, "PBEsol": 0.67, "RPBE": 0.67}}, "segregation_energy_eV_negative_if_bound": {"r²SCAN": -0.92, "PBEsol": -0.83, "RPBE": -0.88}, "easiest_top_over_the_lowest_state_in_the_perfect_crystal_eV": {"r²SCAN": -0.2, "PBEsol": -0.16, "RPBE": -0.21}, "easiest_direction_less_the_perfect_crystal_eV": {"r²SCAN": -0.22, "PBEsol": -0.31, "RPBE": -0.19}, "agreement": "The methods agree on the sign. In r²SCAN, PBEsol and RPBE the migration barrier is lower along the interface. They span 0.12 eV, or 39% of the largest.", "with_the_segregation_energy_counted": {"about": "That difference plus the segregation energy is the change in the activation energy of the flux that this defect carries, while it's dilute and in equilibrium with the perfect crystal. A strongly bound one soon fills its sites, and then gains less. Another defect may carry more.", "easiest_direction_less_the_perfect_crystal_eV": {"r²SCAN": -1.14, "PBEsol": -1.14, "RPBE": -1.07}, "agreement": "The methods agree on the sign. In r²SCAN, PBEsol and RPBE that flux has a lower activation energy along the interface. They span 0.07 eV, or 6% of the largest."}, "log10_rates": {"about": "The common logarithm of (kT/h) exp(−E/kT), per second, with that migration barrier as E. The prefactor is assumed, and entropies and correlation are left out, so it may be off by a few powers of ten. It's for a defect that is already there.", "at_100_C": {"easiest direction": {"r²SCAN": 3.0, "PBEsol": 3.8, "RPBE": 3.8, "spread": 0.8}, "perfect crystal": {"r²SCAN": 0.1, "PBEsol": -0.3, "RPBE": 1.3, "spread": 1.6}}, "at_400_C": {"easiest direction": {"r²SCAN": 7.7, "PBEsol": 8.1, "RPBE": 8.1, "spread": 0.4}, "perfect crystal": {"r²SCAN": 6.0, "PBEsol": 5.8, "RPBE": 6.7, "spread": 0.9}}}}, "structures": {"of": "H as an interstitial, at the interface, relaxed in r²SCAN", "cell_A": [[8.7644, 0.0, 0.0], [-4.3822, 17.5288, 0.0], [-0.3116, -1.0505, 22.454]], "interface_at_z_A": 11.23, "symbols": "Co Co Co Co Co Co Co Co Si Si Si Si Si Si Si Si Si Si Si Si Si Si Si Si Co Co Co Co Co Co Co Co N N N N N N N N N N N N N N N N N N N N N Ta Ta Ta Ta Ta Ta Ta Ta Ta Ta Ta Ta Ta Ta Ta Ta Ta Ta Ta Ta Ta Co Co Co Co Co Co Co Co Si Si Si Si Si Si Si Si Si Si Si Si Si Si Si Si Co Co Co Co Co Co Co Co Co Co Co Co Co Co Co Co Si Si Si Si Si Si Si Si Si Si Si Si Si Si Si Si Co Co Co Co Co Co Co Co Co Co Co Co Co Co Co Co Si Si Si Si Si Si Si Si Si Si Si Si Si Si Si Si Co Co Co Co Co Co Co Co Co Co Co Co Co Co Co Co Si Si Si Si Si Si Si Si Si Si Si Si Si Si Si Si Co Co Co Co Co Co Co Co Ta Ta Ta Ta Ta Ta Ta Ta Ta Ta Ta Ta Ta Ta Ta Ta Ta Ta Ta Ta Ta N N N N N N N N N N N N N N N N N N N N N Ta Ta Ta Ta Ta Ta Ta Ta Ta Ta Ta Ta Ta Ta Ta Ta Ta Ta Ta Ta Ta N N N N N N N N N N N N N N N N N N N N N Ta Ta Ta Ta Ta Ta Ta Ta Ta Ta Ta Ta Ta Ta Ta Ta Ta Ta Ta Ta Ta H", "lowest_form_A": [[4.02, 17.26, 0.72], [-0.5, 4.12, 0.51], [-0.56, 8.76, 0.53], [-0.61, 13.18, 0.73], [-0.59, 17.11, 0.74], [3.88, 3.99, 0.5], [3.95, 8.68, 0.55], [4.06, 13.08, 0.76], [3.08, 15.16, 0.82], [7.47, 1.86, 0.63], [-1.34, 6.48, 0.58], [-1.47, 11.01, 0.71], [-1.64, 15.14, 0.92], [2.98, 1.72, 0.66], [3.07, 6.29, 0.58], [3.09, 10.93, 0.67], [-2.71, 17.23, 1.52], [1.69, 4.04, 1.13], [1.69, 8.6, 1.0], [1.69, 13.06, 0.91], [1.68, 17.25, 0.91], [6.05, 4.16, 1.08], [6.05, 8.64, 1.27], [-2.7, 12.96, 1.59], [-3.66, 15.15, 1.78], [0.8, 1.95, 1.49], [0.83, 6.43, 1.31], [0.82, 10.89, 1.32], [0.85, 15.15, 1.52], [5.2, 1.92, 1.37], [5.19, 6.44, 1.35], [5.17, 10.84, 1.58], [5.82, 4.98, 19.46], [4.38, 2.5, 19.49], [4.38, 7.47, 19.52], [2.91, 4.95, 19.46], [1.43, 2.47, 19.47], [4.38, 12.47, 19.63], [2.92, 9.93, 19.54], [1.44, 7.44, 19.46], [-0.02, 4.94, 19.44], [7.29, 2.45, 19.5], [2.91, 14.97, 19.62], [1.44, 12.47, 19.55], [0.0, 9.93, 19.48], [-1.47, 7.42, 19.49], [5.83, 0.01, 19.53], [0.01, 15.02, 19.56], [-1.46, 12.44, 19.6], [-2.92, 9.96, 19.54], [2.91, -0.03, 19.53], [-2.93, 14.99, 19.62], [-0.02, -0.04, 19.54], [-1.47, 4.14, 20.83], [5.8, 1.73, 21.04], [5.82, 6.64, 21.05], [4.36, 4.23, 20.96], [2.89, 1.72, 20.86], [-2.91, 11.59, 21.15], [4.38, 9.16, 21.03], [2.89, 6.65, 20.88], [1.44, 4.12, 21.02], [0.02, 1.63, 21.0], [4.41, 14.14, 21.18], [2.89, 11.61, 20.99], [1.44, 9.05, 21.02], [0.01, 6.55, 20.97], [7.26, -0.85, 20.96], [1.41, 14.1, 21.06], [0.01, 11.54, 21.02], [-1.42, 9.07, 20.87], [4.37, -0.81, 21.0], [-1.44, 14.16, 20.99], [1.46, -0.86, 21.13], [2.93, 14.16, 2.88], [7.33, 0.99, 2.73], [-1.41, 5.44, 2.62], [-1.39, 9.89, 2.75], [-1.39, 14.21, 2.98], [3.01, 1.01, 2.82], [2.98, 5.4, 2.64], [2.94, 9.84, 2.7], [3.79, 16.44, 2.96], [-0.54, 3.28, 2.73], [-0.5, 7.73, 2.71], [-0.47, 12.1, 2.87], [-0.49, 16.39, 2.94], [3.88, 3.24, 2.73], [3.85, 7.71, 2.72], [3.82, 12.08, 2.91], [-3.56, 14.23, 3.82], [0.82, 1.08, 3.63], [0.84, 5.48, 3.46], [0.83, 9.9, 3.53], [0.84, 14.22, 3.71], [5.23, 1.05, 3.58], [5.23, 5.48, 3.47], [5.22, 9.88, 3.63], [-2.66, 16.37, 3.82], [1.73, 3.22, 3.59], [1.72, 7.65, 3.58], [1.7, 12.0, 3.78], [1.7, 16.35, 3.8], [6.1, 3.21, 3.57], [6.11, 7.65, 3.57], [-2.66, 12.01, 3.79], [8.27, -0.22, 5.04], [-0.49, 4.17, 4.83], [-0.49, 8.56, 4.88], [-0.48, 12.91, 5.08], [3.91, -0.22, 5.04], [3.92, 4.16, 4.83], [3.9, 8.55, 4.89], [3.88, 12.9, 5.08], [3.01, 15.05, 5.15], [7.39, 1.91, 4.96], [-1.35, 6.32, 4.87], [-1.34, 10.69, 5.05], [-1.36, 15.06, 5.16], [3.02, 1.92, 4.97], [3.03, 6.31, 4.86], [3.02, 10.67, 5.04], [1.63, -0.27, 5.9], [1.64, 4.13, 5.68], [1.65, 8.5, 5.74], [1.65, 12.85, 5.94], [1.65, 17.24, 5.9], [6.05, 4.11, 5.7], [6.05, 8.5, 5.77], [-2.73, 12.86, 5.95], [-3.62, 15.12, 6.02], [0.76, 1.97, 5.82], [0.76, 6.37, 5.73], [0.77, 10.72, 5.91], [0.78, 15.1, 6.0], [5.19, 1.96, 5.82], [5.17, 6.37, 5.74], [5.16, 10.73, 5.92], [2.96, 14.18, 7.28], [7.35, 1.06, 7.13], [-1.42, 5.43, 7.0], [-1.42, 9.78, 7.17], [-1.43, 14.19, 7.29], [2.96, 1.06, 7.12], [2.96, 5.44, 6.97], [2.95, 9.78, 7.15], [3.83, 16.46, 7.36], [-0.56, 3.3, 7.14], [-0.55, 7.65, 7.17], [-0.54, 12.02, 7.33], [-0.54, 16.44, 7.29], [3.86, 3.3, 7.04], [3.85, 7.66, 7.11], [3.84, 12.02, 7.34], [-3.58, 14.27, 8.15], [0.77, 1.16, 8.02], [0.77, 5.47, 7.85], [0.8, 9.81, 8.03], [0.83, 14.24, 8.14], [5.23, 1.14, 7.99], [5.25, 5.5, 7.84], [5.24, 9.84, 8.03], [-2.7, 16.45, 8.15], [1.68, 3.27, 7.86], [1.66, 7.6, 7.94], [1.69, 11.94, 8.16], [1.73, 16.4, 8.18], [6.12, 3.23, 7.98], [6.11, 7.58, 8.03], [-2.67, 11.97, 8.2], [8.23, -0.06, 9.54], [-0.56, 4.23, 9.32], [-0.51, 8.5, 9.41], [-0.51, 12.96, 9.49], [3.88, -0.12, 9.33], [3.93, 4.21, 9.07], [3.9, 8.53, 9.25], [3.86, 12.96, 9.52], [2.99, 15.12, 9.84], [7.36, 2.11, 9.92], [-1.39, 6.33, 9.86], [-1.36, 10.7, 9.76], [-1.38, 15.18, 9.61], [3.0, 2.02, 9.28], [3.01, 6.3, 9.23], [3.01, 10.61, 9.64], [1.72, 0.04, 10.17], [1.84, 4.26, 9.85], [1.77, 8.33, 10.09], [1.62, 12.8, 10.25], [5.97, -0.06, 10.2], [5.98, 4.27, 10.02], [5.98, 8.42, 10.15], [-2.75, 12.98, 10.25], [-3.54, 15.28, 10.33], [0.9, 2.24, 10.14], [0.9, 6.24, 10.06], [0.83, 10.52, 10.29], [0.74, 15.2, 10.31], [5.02, 2.16, 10.13], [5.01, 6.35, 10.08], [5.19, 10.66, 10.29], [7.33, 4.07, 12.23], [5.86, 1.59, 12.32], [5.89, 6.68, 12.3], [4.43, 4.17, 12.15], [2.89, 1.53, 12.18], [-2.94, 11.67, 12.44], [4.34, 9.15, 12.24], [2.91, 6.64, 12.13], [1.39, 4.17, 12.29], [-0.02, 1.52, 12.27], [4.36, 14.08, 12.33], [2.93, 11.64, 12.26], [1.47, 9.24, 12.4], [-0.03, 6.69, 12.27], [2.94, 16.57, 12.28], [1.48, 14.18, 12.42], [0.0, 11.76, 12.31], [-1.44, 9.25, 12.23], [-0.0, 16.67, 12.28], [-1.45, 14.17, 12.25], [-2.97, 16.58, 12.44], [5.84, 4.96, 13.67], [4.38, 2.45, 13.68], [4.38, 7.48, 13.71], [2.92, 4.98, 13.66], [1.45, 2.42, 13.7], [4.38, 12.46, 13.85], [2.93, 9.99, 13.78], [1.46, 7.49, 13.72], [-0.02, 5.0, 13.72], [7.31, 2.45, 13.75], [2.93, 14.96, 13.84], [1.45, 12.47, 13.81], [-0.02, 10.03, 13.78], [-1.46, 7.52, 13.74], [5.83, -0.08, 13.77], [-0.01, 14.99, 13.79], [-1.46, 12.51, 13.82], [5.83, 9.97, 13.77], [2.91, -0.05, 13.77], [-2.93, 14.93, 13.82], [-0.01, -0.09, 13.83], [7.3, 4.13, 15.14], [5.83, 1.62, 15.18], [5.84, 6.64, 15.16], [4.37, 4.13, 15.11], [2.91, 1.62, 15.15], [-2.92, 11.64, 15.26], [4.38, 9.14, 15.19], [2.92, 6.64, 15.12], [1.45, 4.13, 15.14], [-0.01, 1.62, 15.18], [4.38, 14.14, 15.27], [2.92, 11.65, 15.23], [1.46, 9.14, 15.2], [-0.01, 6.65, 15.16], [2.91, 16.64, 15.22], [1.46, 14.14, 15.26], [-0.01, 11.66, 15.23], [-1.47, 9.15, 15.18], [-0.01, 16.65, 15.21], [-1.46, 14.15, 15.24], [-2.93, 16.64, 15.25], [5.83, 4.96, 16.58], [4.37, 2.47, 16.59], [4.38, 7.47, 16.61], [2.91, 4.96, 16.57], [1.45, 2.46, 16.6], [4.38, 12.48, 16.71], [2.92, 9.97, 16.66], [1.46, 7.46, 16.6], [-0.0, 4.96, 16.59], [7.29, 2.46, 16.61], [2.92, 14.98, 16.7], [1.46, 12.48, 16.69], [-0.0, 9.97, 16.65], [-1.47, 7.46, 16.61], [5.83, -0.04, 16.65], [-0.01, 14.98, 16.69], [-1.47, 12.48, 16.7], [5.83, 9.97, 16.66], [2.91, -0.04, 16.65], [-2.93, 14.97, 16.71], [-0.01, -0.05, 16.67], [-1.48, 4.13, 18.02], [5.83, 1.63, 18.08], [5.83, 6.63, 18.06], [4.37, 4.14, 18.03], [2.91, 1.63, 18.05], [-2.93, 11.64, 18.16], [4.38, 9.14, 18.1], [2.91, 6.63, 18.03], [1.45, 4.13, 18.04], [-0.01, 1.62, 18.08], [4.38, 14.14, 18.19], [2.92, 11.64, 18.13], [1.46, 9.13, 18.09], [-0.01, 6.62, 18.04], [2.91, 16.65, 18.12], [1.45, 14.15, 18.15], [-0.0, 11.64, 18.12], [-1.47, 9.13, 18.07], [-0.01, 16.66, 18.11], [-1.46, 14.15, 18.15], [-2.93, 16.65, 18.15], [2.89, 3.32, 11.56]], "top_of_the_easiest_route_A": [[4.02, 17.26, 0.72], [-0.5, 4.12, 0.51], [-0.56, 8.76, 0.53], [-0.61, 13.18, 0.73], [-0.59, 17.11, 0.74], [3.88, 3.99, 0.5], [3.95, 8.68, 0.55], [4.06, 13.08, 0.76], [3.08, 15.16, 0.82], [7.47, 1.86, 0.63], [-1.34, 6.48, 0.58], [-1.47, 11.01, 0.71], [-1.64, 15.14, 0.92], [2.98, 1.72, 0.66], [3.07, 6.29, 0.58], [3.09, 10.93, 0.67], [-2.71, 17.23, 1.52], [1.69, 4.04, 1.13], [1.69, 8.6, 1.0], [1.69, 13.06, 0.91], [1.68, 17.25, 0.91], [6.05, 4.16, 1.08], [6.05, 8.64, 1.27], [-2.7, 12.96, 1.59], [-3.66, 15.15, 1.78], [0.8, 1.95, 1.49], [0.83, 6.43, 1.31], [0.82, 10.89, 1.32], [0.85, 15.15, 1.52], [5.2, 1.92, 1.37], [5.19, 6.44, 1.35], [5.17, 10.84, 1.58], [5.82, 4.98, 19.46], [4.38, 2.5, 19.49], [4.38, 7.47, 19.52], [2.91, 4.95, 19.46], [1.43, 2.47, 19.47], [4.38, 12.47, 19.63], [2.92, 9.93, 19.54], [1.44, 7.44, 19.46], [-0.02, 4.94, 19.44], [7.29, 2.45, 19.5], [2.91, 14.97, 19.62], [1.44, 12.47, 19.55], [0.0, 9.93, 19.48], [-1.47, 7.42, 19.49], [5.83, 0.01, 19.53], [0.01, 15.02, 19.56], [-1.46, 12.44, 19.6], [-2.92, 9.96, 19.54], [2.91, -0.03, 19.53], [-2.93, 14.99, 19.62], [-0.02, -0.04, 19.54], [-1.47, 4.14, 20.83], [5.8, 1.73, 21.04], [5.82, 6.64, 21.05], [4.36, 4.23, 20.96], [2.89, 1.72, 20.86], [-2.91, 11.59, 21.15], [4.38, 9.16, 21.03], [2.89, 6.65, 20.88], [1.44, 4.12, 21.02], [0.02, 1.63, 21.0], [4.41, 14.14, 21.18], [2.89, 11.61, 20.99], [1.44, 9.05, 21.02], [0.01, 6.55, 20.97], [7.26, -0.85, 20.96], [1.41, 14.1, 21.06], [0.01, 11.54, 21.02], [-1.42, 9.07, 20.87], [4.37, -0.81, 21.0], [-1.44, 14.16, 20.99], [1.46, -0.86, 21.13], [2.93, 14.16, 2.88], [7.33, 0.99, 2.73], [-1.41, 5.43, 2.61], [-1.4, 9.89, 2.74], [-1.4, 14.21, 2.98], [3.01, 1.01, 2.82], [2.98, 5.4, 2.64], [2.94, 9.84, 2.7], [3.79, 16.44, 2.96], [-0.54, 3.27, 2.73], [-0.5, 7.72, 2.7], [-0.48, 12.1, 2.86], [-0.49, 16.39, 2.94], [3.88, 3.24, 2.73], [3.85, 7.7, 2.71], [3.82, 12.08, 2.91], [-3.57, 14.24, 3.82], [0.82, 1.08, 3.63], [0.84, 5.48, 3.45], [0.83, 9.89, 3.53], [0.84, 14.22, 3.71], [5.23, 1.05, 3.58], [5.23, 5.48, 3.47], [5.22, 9.88, 3.62], [-2.67, 16.37, 3.82], [1.73, 3.22, 3.6], [1.71, 7.64, 3.57], [1.7, 12.0, 3.77], [1.7, 16.35, 3.8], [6.1, 3.21, 3.57], [6.11, 7.64, 3.57], [-2.66, 12.01, 3.78], [8.27, -0.22, 5.04], [-0.49, 4.16, 4.83], [-0.49, 8.56, 4.87], [-0.49, 12.92, 5.07], [3.91, -0.22, 5.04], [3.92, 4.16, 4.83], [3.89, 8.54, 4.88], [3.87, 12.9, 5.07], [3.01, 15.05, 5.15], [7.4, 1.91, 4.96], [-1.35, 6.31, 4.87], [-1.34, 10.68, 5.03], [-1.36, 15.07, 5.16], [3.02, 1.91, 4.97], [3.03, 6.3, 4.86], [3.01, 10.67, 5.03], [1.63, -0.27, 5.9], [1.64, 4.12, 5.68], [1.64, 8.49, 5.73], [1.65, 12.85, 5.93], [1.65, 17.24, 5.9], [6.05, 4.1, 5.7], [6.04, 8.49, 5.75], [-2.74, 12.87, 5.94], [-3.62, 15.12, 6.02], [0.76, 1.97, 5.82], [0.77, 6.35, 5.73], [0.76, 10.72, 5.9], [0.78, 15.1, 6.0], [5.19, 1.96, 5.82], [5.17, 6.36, 5.73], [5.15, 10.73, 5.9], [2.95, 14.18, 7.28], [7.35, 1.06, 7.14], [-1.41, 5.42, 6.99], [-1.42, 9.77, 7.14], [-1.44, 14.19, 7.28], [2.95, 1.06, 7.13], [2.96, 5.43, 6.97], [2.94, 9.78, 7.13], [3.83, 16.46, 7.37], [-0.55, 3.29, 7.16], [-0.56, 7.63, 7.14], [-0.54, 12.04, 7.29], [-0.54, 16.44, 7.29], [3.86, 3.29, 7.04], [3.85, 7.66, 7.1], [3.82, 12.02, 7.33], [-3.6, 14.27, 8.16], [0.77, 1.16, 8.03], [0.78, 5.45, 7.86], [0.81, 9.79, 8.01], [0.82, 14.24, 8.14], [5.23, 1.14, 7.99], [5.26, 5.49, 7.83], [5.2, 9.83, 8.0], [-2.7, 16.45, 8.15], [1.69, 3.27, 7.89], [1.66, 7.59, 7.93], [1.69, 11.93, 8.16], [1.72, 16.4, 8.19], [6.13, 3.22, 7.98], [6.1, 7.57, 8.01], [-2.7, 12.0, 8.15], [8.24, -0.07, 9.56], [-0.54, 4.22, 9.33], [-0.52, 8.44, 9.35], [-0.52, 12.94, 9.44], [3.88, -0.11, 9.34], [3.96, 4.21, 9.06], [3.88, 8.53, 9.25], [3.83, 12.94, 9.52], [2.98, 15.11, 9.85], [7.37, 2.11, 9.92], [-1.39, 6.31, 9.88], [-1.4, 10.58, 9.4], [-1.39, 15.17, 9.6], [3.01, 2.03, 9.31], [3.01, 6.3, 9.22], [2.99, 10.59, 9.67], [1.72, 0.05, 10.17], [1.94, 4.24, 9.92], [1.72, 8.32, 10.09], [1.59, 12.79, 10.25], [5.97, -0.06, 10.21], [5.99, 4.27, 10.02], [5.98, 8.41, 10.14], [-2.75, 12.95, 10.25], [-3.54, 15.27, 10.33], [0.9, 2.25, 10.14], [0.9, 6.21, 10.06], [0.74, 10.52, 10.28], [0.72, 15.19, 10.31], [5.03, 2.16, 10.12], [5.01, 6.34, 10.07], [5.22, 10.64, 10.27], [7.32, 4.06, 12.24], [5.85, 1.59, 12.33], [5.87, 6.65, 12.29], [4.34, 4.15, 12.11], [2.9, 1.59, 12.15], [-2.93, 11.67, 12.46], [4.35, 9.15, 12.24], [2.89, 6.65, 12.12], [1.4, 4.15, 12.3], [-0.02, 1.52, 12.27], [4.36, 14.08, 12.33], [2.94, 11.64, 12.26], [1.5, 9.23, 12.4], [-0.03, 6.68, 12.27], [2.94, 16.57, 12.28], [1.5, 14.19, 12.42], [0.05, 11.79, 12.38], [-1.44, 9.24, 12.24], [-0.01, 16.68, 12.28], [-1.45, 14.17, 12.25], [-2.96, 16.59, 12.44], [5.83, 4.95, 13.67], [4.36, 2.46, 13.67], [4.38, 7.48, 13.71], [2.91, 4.98, 13.66], [1.45, 2.43, 13.7], [4.39, 12.46, 13.86], [2.95, 10.0, 13.79], [1.46, 7.49, 13.72], [-0.03, 5.0, 13.73], [7.31, 2.45, 13.75], [2.94, 14.96, 13.85], [1.48, 12.48, 13.84], [-0.01, 10.02, 13.78], [-1.47, 7.52, 13.74], [5.83, -0.08, 13.77], [-0.0, 15.0, 13.79], [-1.46, 12.51, 13.83], [5.84, 9.97, 13.78], [2.91, -0.05, 13.77], [-2.92, 14.94, 13.81], [-0.01, -0.09, 13.82], [7.29, 4.13, 15.14], [5.83, 1.62, 15.18], [5.83, 6.64, 15.15], [4.37, 4.13, 15.1], [2.91, 1.63, 15.14], [-2.92, 11.65, 15.27], [4.38, 9.14, 15.19], [2.92, 6.64, 15.12], [1.45, 4.13, 15.14], [-0.01, 1.62, 15.18], [4.38, 14.14, 15.27], [2.93, 11.65, 15.24], [1.46, 9.15, 15.21], [-0.01, 6.65, 15.16], [2.92, 16.64, 15.23], [1.46, 14.15, 15.26], [0.0, 11.66, 15.25], [-1.46, 9.15, 15.18], [-0.01, 16.65, 15.21], [-1.46, 14.15, 15.24], [-2.92, 16.64, 15.25], [5.83, 4.96, 16.58], [4.37, 2.47, 16.59], [4.38, 7.47, 16.61], [2.91, 4.96, 16.57], [1.45, 2.46, 16.6], [4.38, 12.48, 16.72], [2.92, 9.97, 16.66], [1.46, 7.46, 16.6], [-0.01, 4.96, 16.59], [7.29, 2.46, 16.61], [2.92, 14.98, 16.71], [1.46, 12.48, 16.7], [-0.0, 9.97, 16.65], [-1.47, 7.46, 16.61], [5.83, -0.04, 16.66], [-0.01, 14.99, 16.69], [-1.46, 12.48, 16.7], [5.84, 9.97, 16.66], [2.91, -0.04, 16.65], [-2.93, 14.98, 16.71], [-0.01, -0.05, 16.67], [-1.48, 4.13, 18.02], [5.83, 1.64, 18.08], [5.83, 6.63, 18.06], [4.37, 4.14, 18.03], [2.91, 1.63, 18.05], [-2.93, 11.64, 18.17], [4.38, 9.13, 18.1], [2.91, 6.63, 18.03], [1.45, 4.13, 18.04], [-0.01, 1.62, 18.08], [4.38, 14.14, 18.19], [2.92, 11.64, 18.13], [1.46, 9.13, 18.09], [-0.01, 6.62, 18.04], [2.91, 16.65, 18.12], [1.46, 14.15, 18.15], [-0.0, 11.64, 18.12], [-1.47, 9.12, 18.07], [-0.01, 16.67, 18.11], [-1.46, 14.15, 18.15], [-2.93, 16.65, 18.15], [-0.78, 10.67, 11.15]]}, "notes_on_the_results": {"doubts": ["For H as an interstitial, at the interface: in r²SCAN, the cell without the defect is magnetic, which may be an artefact.", "For H as an interstitial, at the interface: the final single point at its lowest form is magnetic, which lowers it by 0.29 eV in r²SCAN, and it wasn't relaxed in that state.", "For H as an interstitial, at the interface: the final single point at its highest point along [100] is magnetic, which lowers it by 0.26 eV in r²SCAN, and it wasn't relaxed in that state.", "For H as an interstitial, at the interface: the final single point at its highest point along [010] is magnetic, which lowers it by 0.26 eV in r²SCAN, and it wasn't relaxed in that state.", "r²SCAN gives CoSi moments here that are probably that functional's error, and which have moved its values at such interfaces by up to about 30%. So the other methods are the better guide."]}, "run_times": ["search for forms and paths on the learned potential PET-MAD (308 atoms): 8,895 s on 16 vCPUs (AMD EPYC).", "r²SCAN relaxations of forms, paths and saddles in the DFT code, 18 runs (308 atoms): 14 to 139 s each on one H100.", "force constants on the learned potential PET-MAD, from which DFT's optimiser starts, 14 runs (308 atoms): 146 to 558 s each on 8 vCPUs (AMD EPYC, Intel Xeon).", "search for forms and paths on the learned potential PET-MAD, 13 runs (129 to 308 atoms): 2 to 1,942 s each on 8 vCPUs (AMD EPYC, Intel Xeon).", "r²SCAN single point, with a search for lower electronic states, in the DFT code, 15 runs (129 to 308 atoms): 36 to 1,356 s each on one H100.", "PBEsol stresses of the perfect crystal, for its lattice, in the DFT code (8 atoms): 11 s on 16 vCPUs (AMD EPYC).", "PBEsol single point, with a search for lower electronic states, in the DFT code, 5 runs (129 to 308 atoms): 24 to 53 s each on one H100.", "RPBE stresses of the perfect crystal, for its lattice, in the DFT code (8 atoms): 11 s on 16 vCPUs (AMD EPYC).", "RPBE single point, with a search for lower electronic states, in the DFT code, 5 runs (129 to 308 atoms): 24 to 82 s each on one H100.", "r²SCAN single point, with a search for lower electronic states, in the DFT code, 2 runs (128 to 307 atoms): 32 to 863 s each on one H200.", "PBEsol single point, with a search for lower electronic states, in the DFT code, 2 runs (128 to 307 atoms): 23 to 51 s each on one H200.", "RPBE single point, with a search for lower electronic states, in the DFT code, 2 runs (128 to 307 atoms): 22 to 73 s each on one H200.", "r²SCAN relaxations of forms, paths and saddles in the DFT code, 6 runs (129 atoms): 106 to 4,302 s each on 8 vCPUs (AMD EPYC, Intel Xeon).", "PBEsol single point, with a search for lower electronic states, in the DFT code (129 atoms): 242 s on 16 vCPUs (AMD EPYC).", "RPBE single point, with a search for lower electronic states, in the DFT code (129 atoms): 254 s on 16 vCPUs (AMD EPYC)."]}